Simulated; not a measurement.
{"formula": "Zr2TaFe8Al", "space_group": "R3m", "property": "Bader charges", "method": {"name": "r²SCAN, with Bader's analysis of the density", "program": "our DFT code", "known_error": "In our tests on over 100 crystals, our DFT code's and VASP's mean charges of an element differed by 0.01 e in the median, and by about 0.3 e at most, in perchlorates, where our DFT code's match a calculation with all the electrons."}, "notes": ["Sites are numbered by element in the order of the structure's list, and are given only where an element's atoms differ by 0.05 e or more.", "A Bader charge is not an oxidation state: in a salt it's usually smaller, and in an alloy it also counts how the atoms share the space.", "Our own script averages the atoms' charges, and gives any maximum of the density on a bond between two like atoms of a non-metal or metalloid to those atoms.", "Electrons between the atoms, as in an electride, count as an atom's unless the density has a maximum there.", "The values leave out spin–orbit coupling.", "The remaining notes are on the crystal's structure and ground state.", "r²SCAN puts the magnetic metals Cr, Fe and Co too low in energy beside many of their compounds, so one that has been made can seem unstable, most of all where that element is among its competing phases.", "The magnetic orders were compared without spin–orbit coupling, which is strong on Ta, and can change which is lowest.", "r²SCAN can give a metal moments that are too large, or that the real one lacks, and can choose the wrong order."], "structure": {"cell": {"a": 4.908, "c": 24.036}, "sites": [["Zr", "3a", 0, 0, 0], ["Zr", "3a", 0, 0, 0.4957], ["Ta", "3a", 0, 0, 0.6222], ["Fe", "3a", 0, 0, 0.3097], ["Fe", "3a", 0, 0, 0.8096], ["Fe", "9b", 0.1669, 0.8331, 0.8935], ["Fe", "9b", 0.168, 0.832, 0.3931], ["Al", "3a", 0, 0, 0.124]], "relaxed_in": "r²SCAN", "starting_structure": "a calculated one, made by putting other elements into a structure from the Materials Project or the Crystallography Open Database and relaxing it with the learned potential PET-OMat"}, "values": {"mean_charges_e": {"Zr": 1.43, "Ta": 0.7, "Fe": -0.53, "Al": 0.65}, "charges_of_unlike_sites_e": {"Fe1": -0.5, "Fe2": -0.55, "Fe3": -0.52, "Fe4": -0.53}, "mean_basin_volumes_Å3": {"Zr": 13.5, "Ta": 16.5, "Fe": 13.9, "Al": 12.6}}, "ground_state": {"method": "r²SCAN", "program": "our DFT code", "energy_above_hull_meV_per_atom": 32, "magnetic_order": "ferrimagnetic"}, "run_times": {"this_property": ["Our DFT code, r²SCAN single point with Bader charges (12 atoms, 512 k-points, spin-polarised): 53 s on 16 vCPUs (AMD EPYC)."]}}